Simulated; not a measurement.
{"formula": "LiIn", "space_group": "Fd-3m", "property": "the elastic constants, and the bulk, shear and Young's moduli, in a hybrid", "method": {"name": "small strains in a hybrid, starting from the crystal as relaxed in r²SCANh", "program": "dft", "run_in": "r²SCANh", "as_run": ["The DFT code strained the relaxed crystal in r²SCANh. Its stresses are corrected for a coarse k-mesh by runs of r²SCAN. r²SCAN has next to no gap there, so that correction is rough. With unscreened exchange a metal's shear constants may be further off."], "in_general": "The crystal is strained slightly along each independent direction, in the hybrid that relaxed it and its own magnetic order. Each cell's atoms are relaxed on a coarse k-mesh, and r²SCAN's change of stress on a fine one corrects for that, except in a magnetic or correlated insulator, or where a strain nearly closes r²SCAN's gap. The moduli are Hill's means at 0 K. The DFT code relaxes the crystal and each strained cell's atoms, and gives the stresses. Our own scripts combine them and fit the constants."}, "caution": "Some of these results are doubtful; see the notes after them.", "values": {"bulk_modulus_in_GPa": 42, "shear_modulus_in_GPa": 23, "Young's_modulus_in_GPa": 58}, "structure": {"origin_choice": 2, "cell": {"a": 6.798}, "sites": [["Li", "8a", 0.125, 0.125, 0.125], ["In", "8b", 0.375, 0.375, 0.375]], "relaxed_in": "r²SCANh", "starting_structure": "a measured one from the Crystallography Open Database"}, "notes_on_the_results": {"notes": ["The DFT code strained the relaxed crystal in r²SCANh. Its stresses are corrected for a coarse k-mesh by runs of r²SCAN. r²SCAN has next to no gap there, so that correction is rough. With unscreened exchange a metal's shear constants may be further off.", "Elastic constants in GPa (atoms relaxed under strains of about 2%): C₁₁ = 54.2, C₁₂ = 36.0, C₄₄ = 42.0.", "A polycrystal, by Hill's mean: bulk modulus 42.1 GPa, shear modulus 23.0 GPa, Young's modulus 58.3 GPa, Poisson's ratio 0.27. The crystal is so anisotropic that the mean is only a rough guide, since Reuss's and Voigt's bounds put the shear modulus between 17.2 and 28.8 GPa.", "With 512 k-points on the coarse mesh in place of 343, the bulk and shear moduli are 42.0 and 22.8 GPa, and single strains' stiffnesses move by up to 4%.", "Held at the hybrid's lattice and not its own, and with its atoms relaxed, r²SCAN gives a bulk modulus of 41.9 GPa and a shear modulus of 20.8 GPa."], "on_the_method": {"caveats": ["With 512 k-points on the coarse mesh in place of 343, the bulk and shear moduli are 42.0 and 22.8 GPa, and single strains' stiffnesses move by up to 4%."]}}, "run_times": {"this_calculation": ["r²SCAN relaxation in a fixed cell for the elastic constants (4 atoms, 15×15×15 k-mesh, 1 step): 6 s on 4 vCPUs (AMD EPYC).", "r²SCAN relaxation in a fixed cell for the elastic constants, 2 runs (4 atoms, 15×15×15 k-mesh, 3 steps): 18 to 27 s each on 16 vCPUs (Intel Xeon).", "r²SCANh relaxation in a fixed cell for the elastic constants, 2 runs (4 atoms, 7×7×7 k-mesh): 70 s (3 steps) and 2.8 min (4 steps) on 16 vCPUs (AMD EPYC).", "r²SCAN single point for the elastic constants, 6 runs (4 atoms): from 2 s (7×7×7 k-mesh) to 23 s (15×15×15 k-mesh) on 4 vCPUs, summing to 63 s.", "r²SCANh single point for the elastic constants, 2 runs (4 atoms, 8×8×8 k-mesh): 26 to 91 s each on 16 vCPUs.", "Together these used 1.8 vCPU-hours."]}}